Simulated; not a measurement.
{"formula": "NaMnBO3", "space_group": "C2/c", "property": "altermagnetism and spin splitting", "method": {"name": "r²SCAN+U (U = 1.7 eV on Mn)", "program": "dft", "known_error": "Its classing of a given order agreed with a second analysis for all 137 antiferromagnets in our tests, so it is as sure as the calculated order and structure."}, "notes": ["The remaining notes are on the crystal's structure and ground state.", "In our tests on oxides of divalent Mn or Ni, the gap in r²SCAN with a U was mostly too narrow, by up to 1.8 eV.", "r²SCAN+U can choose the wrong magnetic order, or give one to a crystal that really has none."], "values": {"is_altermagnet": false, "largest_spin_moment_within_a_sphere_μB": 4.24, "best_other_order_less_best_altermagnet_meV_per_magnetic_atom": -4.2}, "structure": {"cell": {"a": 5.081, "b": 8.997, "c": 5.775, "beta": 101.53}, "sites": [["Na", "4e", 0, 0.3351, 0.25], ["Mn", "4a", 0, 0, 0], ["B", "4e", 0, 0.6694, 0.25], ["O", "4e", 0, 0.8228, 0.25], ["O", "8f", 0.214, 0.406, 0.6933]], "relaxed_in": "r²SCAN+U (U = 1.7 eV on Mn)", "starting_structure": "a calculated one from the Materials Project"}, "ground_state": {"method": "r²SCAN+U", "program": "dft", "energy_above_hull_meV_per_atom": 16, "magnetic_order": "antiferromagnetic"}, "notes_on_the_results": {"notes": ["In the calculated order, spins are opposed in all of the Mn–Mn pairs at 2.89 Å. The real crystal's pattern can be another.", "It isn't an altermagnet, since a translation takes one spin's atoms to the other's, which makes the two spins' bands the same at every k-point. Of the orders that were searched, the best altermagnet lies 4.2 meV per Mn higher. That compares the best order of each sort on the structure and k-points of the search's rougher runs, and so leaves out what each gains by relaxing."]}}